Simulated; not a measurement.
{"formula": "K6U2Mo4O21", "space_group": "P-1", "property": "orbital make-up of the electronic states", "method": {"name": "r²SCAN, with Löwdin's projections of the states", "program": "our DFT code", "known_error": "In our tests on 61 crystals, our DFT code and VASP agreed within 0.05 eV on a centre and 1 point on a share nine times in ten, but another choice of orbitals often changes a share by 10 to 60% of itself, and typically moves a centre by 0.1 eV, or by 0.3 for an early metal's d and 0.7 for a metal's p."}, "notes": ["Our DFT code projects the states on free atoms' orbitals, made orthogonal by Löwdin's method, and our own script averages over energy, so counts and shares are approximate.", "A shell's centre is the mean energy of the middle 80% of its filled states, over all its element's atoms, and its marks are the means around their 10% and 90% points. Its count includes its share of the bonds, so a formally empty shell has one too.", "What a shell has below the lowest energy that is counted, as in the 2s bands of N, O and F, is left out, so its count can be short.", "Energies are from the valence-band top, and states are counted down to −12 eV, or −17 for K 3p. A shell may have gaps between its marks, so its centre is a mean and needn't be a level. Weight in a distant band can pull a mark far out, and the centre too.", "In reality the 5f states of U are much changed by spin–orbit coupling and by correlation, which are left out, so their figures are only a rough guide.", "The shares of the highest filled and the lowest empty state are means over any states that are degenerate with them. Those within 0.3 eV can differ, since a flatter band nearby can outweigh that state.", "The rest of the states lies in shells that aren't named, such as most elements' outer s, or in no orbital, as between the atoms. Most metals' empty p shells aren't projected on, so their neighbours' counts and shares take in part of that weight.", "The d shell of U is wide enough to take in part of the neighbours' states, so its weight in the filled states can be too high.", "The remaining notes are on the crystal's structure and ground state.", "Where empty 5f levels set the gap, that in r²SCAN can be far narrower than a hybrid functional's, and we haven't tested it against measurement.", "With spin–orbit coupling a gap in r²SCAN is usually too narrow, so it needn't be nearer the real one than the gap without."], "caution": "The crystal's structure or ground state is in some doubt; see the notes after the results.", "structure": {"cell": {"a": 7.912, "b": 7.824, "c": 10.382, "alpha": 84.42, "beta": 72.15, "gamma": 80.91}, "sites": [["K", "2i", 0.163, 0.7949, 0.4744], ["K", "2i", 0.2747, 0.0954, 0.1626], ["K", "2i", 0.3938, 0.4315, 0.7757], ["U", "2i", 0.2189, 0.9835, 0.8155], ["Mo", "2i", 0.1501, 0.6502, 0.11], ["Mo", "2i", 0.3641, 0.2438, 0.4694], ["O", "1a", 0, 0, 0], ["O", "2i", 0.0736, 0.9391, 0.7203], ["O", "2i", 0.0868, 0.2815, 0.818], ["O", "2i", 0.1966, 0.1508, 0.4345], ["O", "2i", 0.1956, 0.4271, 0.1271], ["O", "2i", 0.2317, 0.7048, 0.9316], ["O", "2i", 0.2697, 0.7401, 0.1979], ["O", "2i", 0.2994, 0.4645, 0.4937], ["O", "2i", 0.3747, 0.0384, 0.8975], ["O", "2i", 0.4102, 0.141, 0.6195], ["O", "2i", 0.4375, 0.7763, 0.6722]], "relaxed_in": "r²SCAN", "starting_structure": "a measured one from the Crystallography Open Database"}, "values": {"filled_shells": {"K 3p": {"electrons_per_atom": 6.0, "centre_eV": -11.22, "lower_mark_eV": -11.4, "upper_mark_eV": -10.8}, "U 6d": {"electrons_per_atom": 1.7, "centre_eV": -3.25, "lower_mark_eV": -4.3, "upper_mark_eV": -2.0}, "U 5f": {"electrons_per_atom": 2.5, "centre_eV": -1.72, "lower_mark_eV": -3.0, "upper_mark_eV": -0.3}, "Mo 4d": {"electrons_per_atom": 3.4, "centre_eV": -3.75, "lower_mark_eV": -4.3, "upper_mark_eV": -3.0}, "O 2p": {"electrons_per_atom": 4.7, "centre_eV": -2.07, "lower_mark_eV": -4.0, "upper_mark_eV": -0.7}}, "shares_within_0.3_eV_of_the_valence_band_top_percent": {"O 2p": 81, "U 5f": 14, "U 6d": 1, "the rest": 5}, "shares_within_0.3_eV_of_the_conduction_band_bottom_percent": {"U 5f": 93, "O 2p": 3, "Mo 4d": 2, "U 6d": 1, "the rest": 1}, "shares_of_the_highest_filled_state_percent": {"O 2p": 69, "U 5f": 23, "the rest": 7}, "shares_of_the_lowest_empty_state_percent": {"U 5f": 96, "Mo 4d": 2, "O 2p": 2, "the rest": 1}}, "ground_state": {"method": "r²SCAN", "program": "our DFT code", "energy_above_hull_meV_per_atom": 0, "magnetic_order": "none"}, "notes_on_the_results": {"notes": ["The highest energy at which K 3p holds most of the states is −10.60 eV, and the next band begins 6.00 eV above that.", "The remaining notes are on the crystal's structure and ground state.", "The ground state's band edges weren't searched for again with spin–orbit coupling, so its gap with that may be too wide."]}, "run_times": {"this_property": ["Our DFT code, r²SCAN single point with density of states (33 atoms, 48 k-points, 336-point k-mesh for the density of states): 2.7 min on 16 vCPUs (AMD EPYC)."]}}